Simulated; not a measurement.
{"formula": "CuHg2AlSe4", "space_group": "I-4", "property": "point defect", "of": {"defect": "Hg on Cu's site"}, "method": {"name": "HSE06 supercell at one k-point, with the atoms held where r²SCAN+rVV10 left them after a search in PBEsol, and corrected for its size", "program": "VASP 6.6.1, with our DFT code for the band gap and the permittivities, and pydefect 0.10.1 for the correction", "known_error": "This sort of defect wasn't checked systematically, but donors' levels deeper than 0.1 eV were 0.3 eV from measured ones on average, and anion vacancies' 0.5 eV."}, "notes": ["A shallow level's depth isn't the hybrid's own, since the model takes its mass and permittivity from the study in r²SCAN.", "The remaining notes are on the crystal's structure and ground state.", "r²SCAN+rVV10 puts Cu's and Ag's filled d levels too high, so such a compound's gap is typically 0.6 to 1.1 eV too narrow, and can close."], "caution": "Some of these results are doubtful; see the notes after them.", "structure": {"cell": {"a": 5.887, "c": 11.466}, "sites": [["Cu", "2a", 0, 0, 0], ["Hg", "2b", 0, 0, 0.5], ["Hg", "2c", 0, 0.5, 0.25], ["Al", "2d", 0, 0.5, 0.75], ["Se", "8g", 0.21, 0.2506, 0.8758]], "relaxed_in": "r²SCAN+rVV10", "starting_structure": "a calculated one from the Alexandria database"}, "values": {"host_band_gap_eV": 0.87, "stable_charges": [1, 0], "transition_levels": [{"charges": "+1/0", "above_valence_band_eV": 0.87, "below_conduction_band_eV": 0.0, "kind": "shallow donor"}]}, "ground_state": {"method": "r²SCAN+rVV10", "program": "our DFT code", "energy_above_hull_meV_per_atom": 7, "magnetic_order": "none"}, "notes_on_the_results": {"notes": ["Charges from +1 to −1 were calculated, in a supercell of 48 atoms whose images lie 10.9 Å apart. There, at one mean-value k-point, away from Γ, VASP relaxed ten defect structures with PBEsol, and then, with r²SCAN+rVV10, the best at each charge that the defect held. A relaxation stops, often at its first step in the second functional, once it is predicted to gain under 4 meV more in the first or 8 meV in the second, and that gain is counted. One that runs out of steps may have up to 50 meV left. The size correction (after Kumagai and Oba) uses a static permittivity of 16.1 to 18.8 by axis, from our DFT code's perturbation theory with r²SCAN. That functional gives this crystal a direct gap of only 0.18 eV, so the permittivity is a rough one, from a coarse k-mesh that avoids the points of high symmetry.", "VASP then ran HSE06 on two of the defect's structures and on the perfect cell, with the atoms held. Those are the states that were stable in r²SCAN or might become so, and the hybrid hasn't tested any other charge. The valence-band top is the perfect cell's highest level, moved by r²SCAN's step from its k-point to the true top, and the gap of 0.9 eV is HSE06's by our DFT code. These values leave out spin–orbit coupling, which narrows the ground state's gap by 0.05 eV.", "As the Fermi level rises through the gap, the defect's charge goes from +1 to 0. (+1/0) is shallow: no deeper state of its electron was found, and a hydrogen-like model with a calculated band mass of 0.075 free-electron masses binds it by under 0.01 eV. No negative state was found to be stable in the gap.", "Counting from the valence-band top, the study from r²SCAN+rVV10's energies, in the same gap, has (+1/0) shallow, under 0.01 eV from the conduction-band bottom by a hydrogen-like model.", "At a charge of +1, it has 4 Se at 2.64 Å, where Cu had 4 Se at 2.39 Å.", "In HSE06 some of the charge is in a band at a charge of 0, so that state is left out.", "At a charge of −1 the extra electrons spread widely from each of the search's usual starting structures that settled in PBEsol, whose conduction band lies too low. So four distorted starting structures were relaxed again at a k-point where that band lies 0.45 eV higher. The lowest structure that kept those electrons localised gave no such state back at the usual k-point, with its atoms held. A DX centre isn't ruled out.", "These further numbers aren't settled. A state at a charge of 0 isn't counted, since some of the charge is in a band. If it is counted, then by HSE06's own states, at +1 and 0, (+1/0) lies 0.92 eV inside the conduction band. The energy of so spread an electron depends on the cell. At its one k-point, the perfect crystal's lowest empty level lies 1.19 eV above the conduction-band bottom, and the electron gains up to 0.11 eV by exchange with itself.", "With so narrow a gap in r²SCAN the bands are far from parabolic, so the band mass is rough, and so is a shallow level's depth. Only the nearest neighbours are listed, so longer bonds may be left out."]}, "run_times": {"this_property": ["Our DFT code, r²SCAN single point, 2 runs (8 atoms): 8 s (4×4×4 k-mesh) and 17 s (200 k-points) on 4 vCPUs (AMD EPYC).", "Our DFT code, r²SCAN single point with band energies, 4 runs (8 atoms): from 13 s (128 k-points, bands at 3 k-points) to 29 s (128 k-points, bands at 97 k-points) on 4 vCPUs (AMD EPYC), summing to 69 s.", "Our DFT code, HSE06 single point with band energies, 2 runs (8 atoms, 75 k-points): 59 s (bands at 1 k-point) and 81 s (bands at 3 k-points) on 16 vCPUs (AMD EPYC).", "Our DFT code, HSE06 single point (8 atoms, 75 k-points): 58 s on 16 vCPUs (AMD EPYC).", "Our DFT code, r²SCAN DFPT permittivity and Born charges with their ground state (8 atoms, 4×4×4 k-mesh): 3.1 min on 16 vCPUs (AMD EPYC).", "Our DFT code, r²SCAN DFPT Γ-point phonons with their ground state (8 atoms, 4×4×4 k-mesh): 12 min on 16 vCPUs (AMD EPYC).", "pydefect, finite-size charge corrections, 11 runs: 2 s each on 4 vCPUs, summing to 22 s.", "Its runs, timed or not, include those on the perfect crystal, and the semilocal search for the defect's structures."]}}